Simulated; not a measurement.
{"formula": "Ti5CrMn4", "space_group": "P4/mmm", "property": "Bader charges", "method": {"name": "r²SCAN, with Bader's analysis of the density", "program": "our DFT code", "known_error": "In our tests on over 100 crystals, our DFT code's and VASP's mean charges of an element differed by 0.01 e in the median, and by about 0.3 e at most, in perchlorates, where our DFT code's match a calculation with all the electrons."}, "notes": ["Sites are numbered by element in the order of the structure's list, and are given only where an element's atoms differ by 0.05 e or more.", "A Bader charge is not an oxidation state: in a salt it's usually smaller, and in an alloy it also counts how the atoms share the space.", "Our own script averages the atoms' charges, and gives any maximum of the density on a bond between two like atoms of a non-metal or metalloid to those atoms.", "Electrons between the atoms, as in an electride, count as an atom's unless the density has a maximum there.", "The remaining notes are on the crystal's structure and ground state.", "r²SCAN puts the magnetic metals Cr, Fe and Co too low in energy beside many of their compounds, so one that has been made can seem unstable, most of all where that element is among its competing phases.", "r²SCAN can give a metal moments that are too large, or that the real one lacks, and can choose the wrong order."], "values": {"mean_charges_e": {"Ti": 1.1, "Cr": -0.73, "Mn": -1.19}, "charges_of_unlike_sites_e": {"Ti1": 1.08, "Ti2": 1.13, "Ti3": 1.07, "Mn1": -1.07, "Mn2": -1.31}, "mean_basin_volumes_Å3": {"Ti": 10.6, "Cr": 18.1, "Mn": 17.2}}, "structure": {"cell": {"a": 3.028, "c": 15.283}, "sites": [["Ti", "1a", 0, 0, 0], ["Ti", "2g", 0, 0, 0.2013], ["Ti", "2g", 0, 0, 0.3878], ["Cr", "1d", 0.5, 0.5, 0.5], ["Mn", "2h", 0.5, 0.5, 0.0984], ["Mn", "2h", 0.5, 0.5, 0.2982]], "relaxed_in": "r²SCAN", "starting_structure": "a calculated one from the Alexandria database"}, "ground_state": {"method": "r²SCAN", "program": "our DFT code", "energy_above_hull_meV_per_atom": 13, "magnetic_order": "ferrimagnetic"}, "run_times": {"this_property": ["Our DFT code, r²SCAN single point with Bader charges (20 atoms, 324 k-points, spin-polarised): 8.3 min on 4 vCPUs (Intel Xeon)."]}}